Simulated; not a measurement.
{"formula": "BaSrYNbO6", "space_group": "P-1", "property": "elastic stiffness", "method": {"name": "r²SCAN, from the stresses under small strains with the atoms relaxed, at 0 K", "program": "dft", "known_error": "In our tests of r²SCAN on semiconductors and insulators without moments, the bulk modulus was typically 6% from the measured one (167 crystals), and the shear modulus 4%, mostly too high (57)."}, "notes": ["The remaining notes are on the crystal's structure and ground state.", "In a wide-gap oxide of Ti, V, Nb, Ta, Mo or W, the gap in r²SCAN is typically 0 to 15% below the measured edge of absorption, by our tests."], "caution": "Some of these results are doubtful; see the notes after them.", "structure": {"cell": {"a": 5.917, "b": 5.917, "c": 8.355, "alpha": 89.8, "beta": 89.9, "gamma": 89.63}, "sites": [["Ba", "2i", 0.0051, 0.5111, 0.2501], ["Sr", "2i", 0.5017, 0.0177, 0.2496], ["Y", "1a", 0, 0, 0], ["Y", "1h", 0.5, 0.5, 0.5], ["Nb", "1b", 0, 0, 0.5], ["Nb", "1e", 0.5, 0.5, 0], ["O", "2i", 0.0631, 0.9779, 0.7351], ["O", "2i", 0.2118, 0.2596, 0.4852], ["O", "2i", 0.2386, 0.2904, 0.0116], ["O", "2i", 0.2621, 0.7925, 0.4565], ["O", "2i", 0.2964, 0.7661, 0.0425], ["O", "2i", 0.4539, 0.5432, 0.7648]], "relaxed_in": "r²SCAN", "starting_structure": "a calculated one from the Alexandria database"}, "values": {"bulk_modulus_GPa": null, "shear_modulus_GPa": null, "young_modulus_GPa": null, "poisson_ratio": null, "elastically_stable": null, "elastic_constants_GPa": null, "density_g_per_cm3": 5.71}, "ground_state": {"method": "r²SCAN", "program": "dft", "energy_above_hull_meV_per_atom": 13, "magnetic_order": "none"}, "notes_on_the_results": {"notes": ["A strain of about 1% moves atoms by up to 0.26 Å, too far for the stresses to be taken as linear in it, so there are no reliable elastic constants. The crystal is very soft along that motion, or unstable. Atoms of the site O3, counting that element's sites in the structure's order, move furthest, one of them roughly along c, under the strain ε₄ = −1.5% (x along a and y in the plane of a and b).", "A linear fit to the stresses all the same gives, in GPa, C₁₁ = 244, C₁₂ = 104, C₁₃ = 99.0, C₂₂ = 242, C₂₃ = 89.3, C₃₃ = 242, C₄₄ = 56.2, C₅₅ = 55.3, C₆₆ = 78.8, C₁₄ = −1.8, C₁₅ = 0.1, C₁₆ = 5.1, C₂₄ = −3.6, C₂₅ = 0.2, C₂₆ = 6.2, C₃₄ = 7.0, C₃₅ = 1.1, C₃₆ = 13.1, C₄₅ = −15.2, C₄₆ = 6.2, C₅₆ = 0.7 (atoms relaxed under strains of about 1%, x along a and y in the plane of a and b). Hill's mean of those gives a bulk modulus of 145 GPa and a shear modulus of 64.9 GPa. These numbers may be far off, and don't count as results."]}, "run_times": {"this_property": ["r²SCAN relaxation in a fixed cell for the elastic constants, 12 runs (20 atoms, 64 k-points): from 15 s (5 steps) to 36 s (8 steps) on 16 vCPUs (AMD EPYC), summing to 4.2 min."]}}